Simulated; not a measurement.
{"formula": "NdIr4B4", "space_group": "P4_2/n", "property": "electric field gradients and quadrupole couplings", "method": {"name": "r²SCAN", "program": "our DFT code", "known_error": "These runs use's own PAW data, which differ from the ground state's."}, "notes": ["The gradients are for atoms at rest. Vzz is the tensor's principal value of largest size. A coupling is the size of eQVzz/h, for the isotope's tabulated quadrupole moment Q (Stone, IAEA, INDC(NDS)-0833, 2021).", "Spin–orbit coupling is left out, which can move the gradients at and beside Ir. In our tests it moved some heavy elements' by next to nothing, and Bi's in Bi₂Se₃ by over half.", "In our tests on five metals of lanthanides with 4f in the core, each relaxed in both codes, our DFT code's and VASP's gradients at atoms other than the lanthanide and Pt differed by up to a quarter, and small ones and their asymmetries by more.", "Any hyperfine field from the 4f moments of Nd is left out.", "The remaining notes are on the crystal's structure and ground state.", "Nd is calculated as trivalent, with its 4f electrons held in the core, so their moment and levels are left out. Its PAW file is pslibrary's, regenerated with an added f projector that was set by agreement with VASP.", "The ground state's values with spin–orbit coupling are our DFT code's without it, plus the changes that VASP finds in r²SCAN, since our DFT code can't add it with our PAW files that hold 4f electrons in the core."], "caution": "Some of these results are doubtful; see the notes after them.", "values": {"sites": {"Nd": {"Vzz_1e21_V_per_m2": null}, "Ir": {"Vzz_1e21_V_per_m2": -11.6, "asymmetry": 0.84, "Vzz_axis": "towards a neighbouring B", "isotope": "191Ir", "quadrupole_coupling_size_MHz": 228, "highest_NQR_line_MHz": 127}, "B": {"Vzz_1e21_V_per_m2": 1.25, "asymmetry": 0.74, "isotope": "11B", "quadrupole_coupling_size_MHz": 1.22, "highest_NQR_line_MHz": 0.666}}}, "structure": {"origin_choice": 2, "cell": {"a": 7.668, "c": 3.962}, "sites": [["Nd", "2a", 0.25, 0.25, 0.25], ["Ir", "8g", 0.0903, 0.6409, 0.1417], ["B", "8g", 0.0288, 0.9079, 0.1429]], "relaxed_in": "r²SCAN", "starting_structure": "a measured one from the Crystallography Open Database"}, "ground_state": {"method": "r²SCAN", "program": "our DFT code", "energy_above_hull_meV_per_atom": 0, "magnetic_order_without_4f_moments": "none"}, "notes_on_the_results": {"notes": ["In 10²¹ V/m², Vzz comes out as +12.9 (asymmetry 0.00) at Nd. That isn't given as a value, since the 4f electrons are frozen as a round shell, which leaves out their own gradient.", "By Löwdin's projections in our DFT code, Ir's d orbitals hold 7.84 electrons, and dxy + dx²−y² − (dxz + dyz)/2 − dz² is +0.11, with z along the axis of Vzz. These counts move charge from anions to cations, so they compare only between sites with like neighbours, and to about 0.03 electron. A positive imbalance makes Vzz more positive, but uneven p orbitals, which aren't counted, often outweigh it.", "The gradient at Ir is less sure than the known error says.", "At B, a coarser mesh of k-points may change the gradient by up to a quarter, or by 0.04 × 10²¹ V/m² where it is small.", "Where the asymmetry is near 1, Vzz's sign and axis say little."]}, "run_times": {"this_property": ["Our DFT code, r²SCAN single point with electric field gradients (18 atoms, 784 k-points): 75 s on 4 vCPUs (Intel Xeon).", "Our DFT code, r²SCAN single point with electric field gradients on a coarser k-mesh as a check (18 atoms, 400 k-points): 43 s on 4 vCPUs (Intel Xeon).", "Our DFT code, r²SCAN single point (18 atoms, 400 k-points): 19 s on 16 vCPUs (AMD EPYC).", "Together these used 13 vCPU-minutes."]}}